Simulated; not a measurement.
{"formula": "Ag3Cr(NH3)6(CN)6·2H2O", "space_group": "P-1", "property": "magnetic ground state among collinear orders", "method": {"name": "r²SCAN+rVV10", "program": "dft", "known_error": "On insulators without a U in our tests, it told rightly whether a magnet has a net moment or is an antiferromagnet in 124 of 135, missed measured ordered moments by 0.4 μB on average, and gave an order to 9 of 22 that really have none. Its competing phases and elements may have used any of our builds. Put on one zero, their energies agreed within 0.13 meV per atom in nine of ten, but about one magnetic run in fifty ended in another state."}, "notes": ["The moments are spins alone, and a site's is that within a sphere whose radius is about 0.4 of its atom's shortest bond.", "Without a U, the gap in r²SCAN+rVV10 of a compound with moments on an open d shell can be several times too narrow."], "caution": "Some of these results are doubtful; see the notes after them.", "values": {"magnetic_order": "ferromagnetic", "kind_of_order_is_decided_in_this_method": false, "net_moment_μB_per_formula_unit": 3.0, "magnetisation_T": 0.076, "site_moments_μB": {"Cr": 2.53}}, "structure": {"cell": {"a": 6.945, "b": 7.824, "c": 8.831, "alpha": 88.46, "beta": 88.83, "gamma": 74.87}, "sites": [["Ag", "1a", 0, 0, 0], ["Ag", "2i", 0.4431, 0.8051, 0.9742], ["Cr", "1g", 0, 0.5, 0.5], ["C", "2i", 0.0883, 0.2167, 0.0622], ["C", "2i", 0.3846, 0.9349, 0.7686], ["C", "2i", 0.4654, 0.6737, 0.1798], ["O", "2i", 0.1551, 0.9798, 0.3758], ["N", "2i", 0.0138, 0.3514, 0.7007], ["N", "2i", 0.1487, 0.334, 0.1005], ["N", "2i", 0.1453, 0.6677, 0.6002], ["N", "2i", 0.2721, 0.3415, 0.429], ["N", "2i", 0.3458, 0.0041, 0.6508], ["N", "2i", 0.4765, 0.605, 0.299], ["H", "2i", 0.0627, 0.5726, 0.2137], ["H", "2i", 0.0516, 0.7879, 0.6276], ["H", "2i", 0.0433, 0.7555, 0.3105], ["H", "2i", 0.1563, 0.3016, 0.7369], ["H", "2i", 0.2507, 0.6937, 0.5277], ["H", "2i", 0.2576, 0.2889, 0.3267], ["H", "2i", 0.2199, 0.9883, 0.4721], ["H", "2i", 0.2194, 0.6135, 0.6954], ["H", "2i", 0.3342, 0.2393, 0.5015], ["H", "2i", 0.2643, 0.9555, 0.3032], ["H", "2i", 0.3724, 0.4153, 0.4106]], "relaxed_in": "r²SCAN+rVV10", "starting_structure": "a calculated one from the Materials Cloud three-dimensional crystals database, as copied in the data set Massive Atomic Diversity"}, "ground_state": {"method": "r²SCAN+rVV10", "program": "dft", "energy_above_hull_meV_per_atom": 151}, "notes_on_the_results": {"notes": ["The lowest orders that were compared lie within 1 meV per magnetic atom of each other, so in this method the crystal would order only below about 10 K, if at all, unless other pairs of spins couple more strongly.", "The crystal's relaxation moved far from the starting structure.", "The magnetic order is undecided, since the lowest states are too close to rank with confidence. One of them has opposed spins and no net moment, and the values are for another.", "This is the lowest state found from 13 collinear starts. With the full k-points, and relaxed only where that promised a gain, the best other state, in which the share of Cr–Cr pairs that are opposed is all at 6.95 Å, all at 7.82 Å and none at 8.83 Å, lies within 0.1 meV per Cr of it.", "Other spin states of Cr were relaxed from the one that is given, of a net 3 μB per Cr, with any net moment held. They kept its symmetry, so another distortion could lower them. The state of 1 μB lies 1248 meV per Cr higher."]}}